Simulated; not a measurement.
{"formula": "Eu2FeH6", "space_group": "Fm-3m", "property": "infrared spectrum", "method": {"name": "r²SCAN+U (U = 2.5 eV on Fe), from the harmonic vibrations at Γ and the Born charges, with those charges from Berry phases, and with the electronic permittivity in HSE06", "program": "dft", "known_error": "In our tests of r²SCAN on 200 measured infrared and Raman lines of 41 crystals, half of the frequencies were within 1.6% and nine in ten within 7%, soft ones worst, but no intensity was compared with a measurement; none of those tests was on a magnet or was in r²SCAN+U."}, "notes": ["By symmetry, the optical modes are A1g + Eg + 2T2g, seen in Raman spectra alone; 3T1u, seen in infrared spectra alone; and T1g + T2u, seen in neither.", "Only a few kinds of bond are examined in naming a mode's motion, so it may also stretch others.", "The lines are at their harmonic, transverse frequencies. Stability away from Γ wasn't calculated. Intensities are areas, averaged over directions and for a mole of the formula as it's written. A relative one has the largest as 100, and is null where symmetry forbids the line. Only the main shares of the kinetic energy are given.", "The remaining notes are on the crystal's structure and ground state.", "r²SCAN can make the volume of a compound of divalent Eu 5% too small.", "r²SCAN puts europium's filled 4f states too high, so the real gap may be much wider than r²SCAN's.", "r²SCAN can choose the wrong magnetic order, or give one to a crystal that really has none."], "values": {"infrared_active_lines": 3, "strongest_line_cm-1": 1473, "its_intensity_km_per_mol": 3456, "total_intensity_km_per_mol": 5705, "highest_polar_longitudinal_frequency_cm-1": 1517, "lines": [{"frequency_cm-1": 105, "symmetry": "T2g", "relative_intensity": null, "raman_active": true, "kinetic_energy": "Eu 100%"}, {"frequency_cm-1": 174, "symmetry": "T1u", "relative_intensity": 30, "raman_active": false, "kinetic_energy": "Fe 78%, Eu 17%", "motion": "shifts FeH₆ groups"}, {"frequency_cm-1": 573, "symmetry": "T1g", "relative_intensity": null, "raman_active": false, "kinetic_energy": "H 100%", "motion": "turns FeH₆ groups"}, {"frequency_cm-1": 894, "symmetry": "T2u", "relative_intensity": null, "raman_active": false, "kinetic_energy": "H 100%", "motion": "bends FeH₆ groups"}, {"frequency_cm-1": 920, "symmetry": "T1u", "relative_intensity": 35, "raman_active": false, "kinetic_energy": "H 96%", "motion": "bends FeH₆ groups"}, {"frequency_cm-1": 963, "symmetry": "T2g", "relative_intensity": null, "raman_active": true, "kinetic_energy": "H 100%", "motion": "bends FeH₆ groups"}, {"frequency_cm-1": 1473, "symmetry": "T1u", "relative_intensity": 100, "raman_active": false, "kinetic_energy": "H 97%", "motion": "stretches Fe–H antisymmetrically"}, {"frequency_cm-1": 1515, "symmetry": "Eg", "relative_intensity": null, "raman_active": true, "kinetic_energy": "H 100%", "motion": "stretches Fe–H antisymmetrically"}, {"frequency_cm-1": 1561, "symmetry": "A1g", "relative_intensity": null, "raman_active": true, "kinetic_energy": "H 100%", "motion": "stretches Fe–H symmetrically"}]}, "structure": {"cell": {"a": 7.264}, "sites": [["Eu", "8c", 0.25, 0.25, 0.25], ["Fe", "4a", 0, 0, 0], ["H", "24e", 0.2225, 0, 0]], "relaxed_in": "r²SCAN", "starting_structure": "a calculated one from the Materials Project"}, "ground_state": {"method": "r²SCAN", "program": "dft", "energy_above_hull_meV_per_atom": 0, "magnetic_order": "ferromagnetic"}, "notes_on_the_results": {"notes": ["In r²SCAN the gap is under 0.3 eV, so the crystal was relaxed again in r²SCAN+U, with a U of 2.5 eV on Fe. These results are for that crystal, and the structure that is given is the one from which it began. The new cell is 0.7% larger, and its gap on the k-mesh is 0.38 eV. In our tests HSE06's electronic permittivity was 5% below the measured one in MnO, but 20 and 51% above it in two compounds of Eu.", "The Born charges, as means over directions and each element's atoms, are 2.37 for Eu, −1.72 for Fe and −0.50 for H. A flat surface's strongest phonon polariton, at which the permittivity is −1, lies at 1509 cm⁻¹."]}, "run_times": {"this_property": ["r²SCAN+U single point, 3 runs (9 atoms, spin-polarised): from 7 s (5×5×5 k-mesh) to 8 s (8×8×8 k-mesh) on 4 vCPUs, summing to 22 s.", "r²SCAN+U relaxation (9 atoms, 6×6×6 k-mesh, spin-polarised, 5 steps): 11 s on 4 vCPUs (AMD EPYC).", "r²SCAN+U single point with band energies, 3 runs (9 atoms, 7×7×7 k-mesh, spin-polarised): from 8 s (bands at 24 k-points) to 10 s (bands at 69 k-points) on 4 vCPUs (AMD EPYC), summing to 26 s.", "r²SCAN+U finite-difference Γ-point phonons with their ground state (9 atoms, 7×7×7 k-mesh, spin-polarised): 49 s on 16 vCPUs (AMD EPYC).", "r²SCAN+U single point with Berry-phase polarisation, 6 runs (9 atoms, 7×7×7 k-mesh, spin-polarised): 8 to 27 s each on 4 vCPUs (AMD EPYC), summing to 96 s.", "HSE06 single point (9 atoms, 5×5×5 k-mesh, spin-polarised): 16 s on 16 vCPUs (Intel Xeon).", "HSE06 DFPT permittivity and Born charges with their ground state (9 atoms, 5×5×5 k-mesh, further k-points of its own for the field's response, spin-polarised): 93 s on 32 vCPUs (AMD EPYC).", "Together these used 77 vCPU-minutes."]}}